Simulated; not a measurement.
{"formula": "NiCo3As3S5", "space_group": "R3", "property": "magnetocrystalline anisotropy and orbital moments", "method": {"name": "r²SCAN with spin–orbit coupling, in the projected form, by second variation, summed by tetrahedra, without the spins' canting", "program": "dft", "known_error": "On 20 ferromagnetic metals in our tests, given their measured structures and orders, it had the measured easy direction for 16 and the anisotropy constant within a factor of two for 10, but another order can reverse its sign. r²SCAN has no unique form for spins that can tilt. On 60 random magnets with small cells, in the DFT code but with smearing, older PAW data and coarser k-meshes, the spin–orbit part in its multicollinear form, which we trust less, differed from the projected form's by a median of 21%, and had the other sign for 6."}, "notes": ["The anisotropy is for 0 K, and includes the dipolar energy. We haven't tested the orbital moments against measurements.", "The remaining notes are on the crystal's structure and ground state.", "r²SCAN can give a metal moments that are too large, or that the real one lacks, and can choose the wrong order."], "caution": "The crystal's structure or ground state is in some doubt; see the notes after the results.", "structure": {"cell": {"a": 7.913, "c": 9.656}, "sites": [["Ni", "3a", 0, 0, 0], ["Co", "9b", 0.0002, 0.5059, 0.9922], ["As", "9b", 0.0077, 0.2554, 0.8657], ["S", "3a", 0, 0, 0.3794], ["S", "3a", 0, 0, 0.6049], ["S", "9b", 0.0875, 0.6779, 0.7895]], "relaxed_in": "r²SCAN", "starting_structure": "a calculated one, made by putting other elements into a structure from the Materials Project or the Crystallography Open Database and relaxing it with the learned potential PET-OMat"}, "values": {"anisotropy_constant_MJ_per_m3": 0.13, "anisotropy_energy_meV_per_magnetic_atom": 0.035, "easy_axis": "c", "direction_is_clear_of_the_k_point_error": true, "spin_magnetisation_T": 0.13, "orbital_moments_μB": {"spins along c": {"Ni": 0.025, "Co": 0.024}, "spins along a": {"Ni": 0.02, "Co": 0.02}}}, "ground_state": {"method": "r²SCAN", "program": "dft", "energy_above_hull_meV_per_atom": 52, "magnetic_order": "ferromagnetic"}, "notes_on_the_results": {"notes": ["Spin–orbit coupling is added to the collinear state by second variation. In r²SCAN the spin moments within atomic spheres are Ni 0.43, Co 0.65, As −0.05 μB. The magnetic atoms are taken to be those of Ni and Co.", "The easy axis is c. Spins at right angles to it, along a, cost 0.0352 meV per magnetic atom more, so K = 0.129 MJ/m³, to within about 0.028 from the k-points and how they are summed.", "In meV per magnetic atom, the energy along a less that along c is made of +0.0336 from spin–orbit coupling in second variation with smearing, +0.0017 from removing the smearing and −0.0001 from the dipolar fields between the atoms (without a sample's shape). Half the change in each element's spin–orbit energy is Ni +0.0054, Co +0.0227, As +0.0097, S −0.0048. That splits what two elements cause together equally between them, and would add up to the first part if second order were exact.", "Orbital moments are means over a site's atoms, projected on orthogonalised (Löwdin) atomic orbitals, in second variation, and positive where parallel to the atom's spin.", "The anisotropy field 2|K|/M would be 2.43 T and the hardness 3.02, but no field, magnetic hardness or energy product is given as a value where μ₀M is under 0.2 T.", "The dipolar part is summed over the spin density of the run without spin–orbit coupling. It leaves out each atom's field on itself, taking an atom to be all the points that lie nearest to it.", "In its projected form, r²SCAN sees the spin density only along the direction that is being tested, so a tilt of the spins away from that direction has no exchange field. Symmetry lets the spins cant when they lie along some of these directions. The projected form leaves out the energy of that canting, which can exceed the whole anisotropy, and reverse its sign.", "The finest k-mesh has 2,048 points. The directions' energies are summed on it by tetrahedra, which have no smearing but converge more slowly with the k-mesh. The density, the spin and orbital moments and the elements' shares have a Gaussian smearing of 0.1 eV. The PAW data and the cutoff, of 561 eV, are the defaults of the DFT code.", "The remaining notes are on the crystal's structure and ground state.", "The Ni ions lie on a symmetry axis and, by a rough count from the net moment, may have their d level partly filled, and no run started from a Jahn–Teller distortion that alternates from ion to ion. So r²SCAN could have missed a gap that needs such a distortion, or an order of the orbitals or charges."]}, "run_times": {"this_property": ["r²SCAN single point (12 atoms, 256 k-points, spin-polarised): 44 s on 4 vCPUs (Intel Xeon).", "NumPy and SciPy, dipolar sum over the spin density: 6 s on 4 vCPUs (Intel Xeon).", "r²SCAN single point with force-theorem magnetic anisotropy, continued from the converged state (12 atoms, 256 k-points, 2,048-point k-mesh for the non-self-consistent bands, spin-polarised): 6.2 min on 4 vCPUs (Intel Xeon).", "Together these used 28 vCPU-minutes."]}}